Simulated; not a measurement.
{"formula": "Mn2N", "space_group": "C2/m", "property": "magnetic moments under pressure", "method": {"name": "r²SCAN, from cells of slightly less and more volume with the shape and atoms relaxed, at 0 K", "program": "dft", "known_error": "In our tests of r²SCAN on three strongly magnetic metals, the net moment's fall with pressure was within 12% of the measured one in two of them, but three times too small in YFe₂, and in 29 crystals whose d ln m/d ln V was 1 or more, another meta-GGA found no magnetic order in half, and typically differed by a factor of two in the rest."}, "notes": ["r²SCAN can give V, Cr or Mn moments that are too large, or that the real metal lacks, and may then make it far too soft. In one test, on ten metals in which a third or more of the atoms were of those elements and had at least 1 μB, three bulk moduli were 24 to 43% below the measured ones, and the rest within 18%.", "The remaining notes are on the crystal's structure and ground state.", "r²SCAN can give a metal moments that are too large, or that the real one lacks, and can choose the wrong order.", "r²SCAN's large moments on Mn made several metals' volumes over 5% too large in our tests."], "structure": {"cell": {"a": 4.834, "b": 3.03, "c": 4.527, "beta": 92.1}, "sites": [["Mn", "4i", 0.3201, 0, 0.743], ["N", "2a", 0, 0, 0]], "relaxed_in": "r²SCAN", "starting_structure": "a calculated one from the Materials Project"}, "values": {"log_moment_slope_with_log_volume": 0.81, "hydrostatic_bulk_modulus_GPa": 106}, "ground_state": {"method": "r²SCAN", "program": "dft", "energy_above_hull_meV_per_atom": 4, "magnetic_order": "antiferromagnetic"}, "notes_on_the_results": {"notes": ["With 2% less and more volume (steps of 0.02 in ln V), and the shape and atoms relaxed, in the same magnetic order, the pressure changes by +2.21 and −2.02 GPa, which is a bulk modulus of 106 GPa. Each 1% of volume changes a by 0.33%, b by 0.31% and c by 0.35%, and the angles too.", "The integral of the spin density's size, which is 2.52 μB per atom, changes by −1.66% when squeezed and by +1.58% when stretched, so d ln m/d ln V is 0.81.", "The remaining notes are on the crystal's structure and ground state.", "The crystal's relaxation began in space group P-3m1 with 3 atoms in the primitive cell, and didn't keep that symmetry."]}, "run_times": {"this_property": ["r²SCAN relaxation in a fixed cell, 7 runs (6 atoms, 1,470 k-points, spin-polarised): from 10 s (3 steps) to 36 s (4 steps) on 16 vCPUs, summing to 2.1 min."]}}